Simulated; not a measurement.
{"formula": "Hf2BiAs", "space_group": "P6_3/mmc", "property": "Bader charges", "method": {"name": "r²SCAN, with Bader's analysis of the density", "program": "our DFT code", "known_error": "In our tests on over 100 crystals, our DFT code's and VASP's mean charges of an element differed by 0.01 e in the median, and by about 0.3 e at most, in perchlorates, where our DFT code's match a calculation with all the electrons."}, "notes": ["A Bader charge is not an oxidation state: in a salt it's usually smaller, and in an alloy it also counts how the atoms share the space.", "Our own script averages the atoms' charges, and gives any maximum of the density on a bond between two like atoms of a non-metal or metalloid to those atoms.", "Electrons between the atoms, as in an electride, count as an atom's unless the density has a maximum there.", "The values leave out spin–orbit coupling."], "values": {"mean_charges_e": {"Hf": 1.56, "Bi": -1.24, "As": -1.87}, "mean_basin_volumes_Å3": {"Hf": 15.4, "Bi": 33.1, "As": 25.7}}, "structure": {"cell": {"a": 3.939, "c": 13.335}, "sites": [["Hf", "4f", "1/3", "2/3", 0.603], ["Bi", "2c", "1/3", "2/3", 0.25], ["As", "2a", 0, 0, 0]], "relaxed_in": "r²SCAN", "starting_structure": "a calculated one, made by putting other elements into a structure from the Materials Project or the Crystallography Open Database and relaxing it with the learned potential PET-OMat"}, "ground_state": {"method": "r²SCAN", "program": "our DFT code", "energy_above_hull_meV_per_atom": 0, "magnetic_order": "none"}, "run_times": {"this_property": ["Our DFT code, r²SCAN single point with Bader charges (8 atoms, 676 k-points): 28 s on 4 vCPUs (AMD EPYC)."]}}